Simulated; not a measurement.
{"material": "A free film of α (corundum, R-3c) Al2O3 with (11-20) faces, 6 layers of cations thick, at -2% biaxial strain, bare", "series": ["A free film of α (corundum, R-3c) Al2O3 with (11-20) faces, 6 layers of cations thick, bare. What changes is the strain."], "method": "Plane-wave PAW DFT in VASP 6.6.1, with static nuclei and a 600 eV cutoff, on a neutral periodic film of Al24O36 with 14 Å of vacuum and a dipole correction. It was cut from the crystal's r²SCAN+rVV10 structure (indexed on a cell of 4.750, 4.750 and 12.963 Å at 90.0°, 90.0° and 120.0°), with a face of 5.015 × 6.842 Å at 84.2°. Energies are on a 2×2 k-mesh that is shifted off Γ. Levels are on a 4×2 one with Γ, which can miss a band's edge, and so are HSE06's energies, as differences from r²SCAN+rVV10's. One-shot HSE06 is HSE06's energy and levels on r²SCAN+rVV10's orbitals, without self-consistency. There is no vibrational energy, substrate or electrode. The learned potential PET-MAD, with an electrostatic term of ours, relaxed 226 arrangements of a face on 1 cut between the layers of cations, with the inside held, and then 34 whole films. It also relaxed 6 starts made from the forms that like films take at another thickness or strain, in a smaller cell or in a like compound. With steps from PET-MAD, r²SCAN+rVV10 relaxed 3 structures, and this is the lowest that keeps the phase. The others ended +0.06 and +0.08 eV from it. No larger cell was searched, and no other phase unless this film or a like one fell into it. Every atom was free, with no symmetry. The other functionals' values are single points on that structure and on its crystal's. By our own marks, a film keeps its phase if at most a twentieth of its middle layers' bonds break, as few are new, and as vectors they lie within 0.35 Å of the crystal's on average. A bond that moves by over 1.2 Å counts as broken.", "known_errors": ["r²SCAN+rVV10's bare surface energies, as means over Wulff shapes, against 17 measured on oxides, nearly all by calorimetry on powders: 28% off on average (our mark is 25%), and 7 are too large in size; the changes between them are 79% off (mark 50%), and 37 of 49 go the right way. This missed our marks. The measurements disagree too: monoclinic ZrO2 has 3.45 J/m² by its heat of solution (Radha et al., 2009), and 1.93 by that of adsorbing water (Drazin and Castro, 2015).", "r²SCAN+rVV10's shifts of the outer atoms, against 18 from diffraction on TiO2, Al2O3, MgO and ZnO: 64% off on average (our mark is 40%), and 12 are too large in size; 16 of 18 have the right sign. This missed our marks.", "The crystals' ionisation energies in HSE06, one-shot or self-consistent, against 9 from photoemission on oxides and GaN: 7% off on average (our mark is 10%), and 3 are too large in size; the changes between them are 71% off (mark 50%), and 24 of 27 go the right way. This missed our marks.", "A search with twice the effort, from another seed, found a lower form, by over 0.02 J/m², in 0 of 40 bare films that keep their phase. The largest gain was 0.00 J/m², or 0% of their mean surface energy.", "The records give the forms so found, but a film with no such start may have missed as much.", "In PBEsol, Quantum ESPRESSO's energies for each area differ from VASP's by 1.1% on average, in 82 of our bare films.", "On average over the 27 of our bare Al2O3 films that had both, one-shot HSE06 differs from self-consistent HSE06 by 0.2% in the energy for each area, +0.06 eV (+0.8%) in the ionisation energy and -0.01 eV (-0.2%) in the gap."], "thickness_at_the_crystal's_density_nm": 1.44, "r²SCAN+rVV10_phase": "Of the 72 bonds that its middle has as cut, it has broken 0, and it has made 0 new. As vectors they lie 0.06 Å from the crystal's. The coordination there is 5.8. So it keeps its phase.", "energies": {"about": "The film's energy over that of its crystal under the same strain, for the area of its two faces, so it's their mean.", "surface_energy_J_per_m2": {"r²SCAN+rVV10": 2.518, "r²SCAN": 2.248, "PBEsol": 2.118, "LDA": 2.46, "one-shot HSE06": 2.076, "spread_as_percent_of_the_main_value": 18}, "the_compound's_usual_phase": "α (corundum, R-3c)", "the_film's_energy_over_that_phase's_crystal_meV_per_cation": {"r²SCAN+rVV10": 477.5, "r²SCAN": 434.0, "PBEsol": 418.5, "LDA": 457.3, "one-shot HSE06": 402.1}, "its_own_crystal's_part_of_that_meV_per_cation": {"r²SCAN+rVV10": 30.4, "r²SCAN": 34.9, "PBEsol": 42.3, "LDA": 20.4, "one-shot HSE06": 33.5}}, "r²SCAN+rVV10_stress": {"about": "The film's stress beyond its crystal's, as the mean of its two faces. It's positive where a face would shrink, and x is along the cell's first axis.", "surface_stress_N_per_m": {"xx": 4.24, "yy": 7.73, "xy": -0.66}, "the_crystal's_own_GPa": {"xx": -12.47, "yy": -11.47, "xy": 0.18}}, "levels_eV": {"the_top's_vacuum_over_the_bottom's": {"r²SCAN+rVV10": 0.0, "r²SCAN": 0.0, "PBEsol": 0.0, "LDA": 0.0}, "about_the_edges": "Against the vacuum beside each face. The film's own edges are its last filled and first empty levels, wherever in the film they lie. The crystal's edges are those of the bulk, placed by the mean potential at the middle layers' cations, so they leave out surface states and confinement.", "the_film's_own_edges": {"r²SCAN+rVV10": {"top": {"ionisation_energy": 7.05, "electron_affinity": 2.84}, "bottom": {"ionisation_energy": 7.04, "electron_affinity": 2.83}, "gap": 4.21}, "one-shot HSE06": {"top": {"ionisation_energy": 7.91, "electron_affinity": 2.69}, "bottom": {"ionisation_energy": 7.91, "electron_affinity": 2.69}, "gap": 5.22}}, "the_crystal's_edges": {"r²SCAN+rVV10": {"top": {"ionisation_energy": 8.62, "electron_affinity": 1.23}, "bottom": {"ionisation_energy": 8.62, "electron_affinity": 1.23}, "gap": 7.39}, "one-shot HSE06": {"top": {"ionisation_energy": 9.44, "electron_affinity": 1.08}, "bottom": {"ionisation_energy": 9.44, "electron_affinity": 1.08}, "gap": 8.36}}}, "r²SCAN+rVV10_structure": {"about": "Coordinations are Hoppe's effective ones, with their weighted bond lengths. An anion's charge is Bader's, with its hydrogens'. A face's anions are those down to 1.2 Å under its outer layer of cations.", "space_group_within_0.05_A": "P-1", "its_cut_leaves_two_like_faces": true, "the_crystal": {"coordination": 5.8, "bond_A": 1.881, "bader_charge_e": 2.52, "anions": ["6 O on 4 cations at 1.89 Å, -1.68 e"]}, "layers_of_cations_from_the_top": {"coordination": [4.2, 5.5, 5.8, 5.8, 5.5, 4.2], "bond_A": [1.832, 1.872, 1.88, 1.88, 1.872, 1.832], "bader_charge_e": [2.5, 2.51, 2.52, 2.52, 2.51, 2.5]}, "spacings_between_them_A": [2.558, 2.417, 2.4, 2.417, 2.558], "their_changes_from_the_crystal's_percent": [6.5, 0.6, -0.1, 0.6, 6.5], "each_face's_anions_and_any_foreign_ones_inside": {"top": ["1 O on 2 cations at 1.72 Å, -1.62 e", "4 O on 3 cations at 1.87 Å, -1.66 e"], "bottom": ["1 O on 2 cations at 1.72 Å, -1.62 e", "4 O on 3 cations at 1.87 Å, -1.66 e"]}, "cell_A": [[5.015, 0.0, 0.0], [0.696, 6.807, 0.0], [0.0, 0.0, 28.0]], "fractional_positions": {"O": "0.0091 0.7817 0.7496; 0.1555 0.3773 0.7465; 0.6455 0.1312 0.7425; 0.6076 0.5764 0.7204; 0.3711 0.9098 0.6931; 0.9961 0.2347 0.6772; 0.4883 0.2606 0.6591; 0.1411 0.5943 0.6575; 0.8426 0.8960 0.6560; 0.8406 0.4074 0.6022; 0.1487 0.0915 0.6019; 0.4940 0.7481 0.5978; 0.9955 0.7519 0.5754; 0.6495 0.0970 0.5692; 0.3380 0.4042 0.5684; 0.6495 0.5980 0.5174; 0.3442 0.9024 0.5168; 0.9954 0.2507 0.5095; 0.4979 0.2502 0.4906; 0.1493 0.5985 0.4832; 0.8440 0.9029 0.4826; 0.1554 0.0966 0.4316; 0.8438 0.4038 0.4308; 0.4979 0.7489 0.4246; 0.9994 0.7528 0.4022; 0.3446 0.4094 0.3981; 0.6528 0.0934 0.3978; 0.6508 0.6048 0.3440; 0.3523 0.9065 0.3425; 0.0050 0.2401 0.3409; 0.4973 0.2661 0.3228; 0.1223 0.5910 0.3069; 0.8858 0.9244 0.2797; 0.8479 0.3694 0.2576; 0.3379 0.1233 0.2536; 0.4844 0.7192 0.2504", "Al": "0.8136 0.3454 0.7278; 0.2435 0.6150 0.7234; 0.7237 0.8706 0.7197; 0.3244 0.1698 0.7113; 0.2175 0.8570 0.6353; 0.7831 0.1490 0.6295; 0.1965 0.3494 0.6272; 0.8088 0.6574 0.6247; 0.2899 0.6513 0.5433; 0.2876 0.1474 0.5432; 0.6996 0.3505 0.5432; 0.7030 0.8547 0.5418; 0.7905 0.6461 0.4582; 0.7938 0.1504 0.4569; 0.2057 0.3534 0.4568; 0.2035 0.8495 0.4567; 0.6846 0.8435 0.3753; 0.2969 0.1514 0.3728; 0.7102 0.3518 0.3705; 0.2760 0.6438 0.3647; 0.1689 0.3308 0.2887; 0.7696 0.6301 0.2803; 0.2499 0.8857 0.2766; 0.6798 0.1553 0.2722"}}, "run_times": ["a crystal's r²SCAN+rVV10 relaxation in VASP, with steps from PET-MAD, 2 runs (10 atoms): 409 to 427 s each on 8 vCPUs (AMD EPYC, Intel Xeon).", "a search of the faces with the learned potential PET-MAD, 2 runs (60 atoms): 124 to 192 s each on 16 vCPUs (Intel Xeon).", "a film's r²SCAN+rVV10 relaxation in VASP, with steps from PET-MAD, 3 runs (60 atoms): 531 to 733 s each on 16 vCPUs (AMD EPYC).", "relaxations with the learned potential PET-MAD (60 atoms): 38 s on 8 vCPUs (AMD EPYC).", "a film's single points in VASP, in r²SCAN+rVV10, r²SCAN, PBEsol and the LDA, with Bader's charges by critic2 (60 atoms): 781 s on 16 vCPUs (Intel Xeon).", "a film's one-shot HSE06 single point in VASP, after one in r²SCAN+rVV10 (60 atoms): 952 s on 16 vCPUs (Intel Xeon).", "a crystal's single points in VASP, in r²SCAN+rVV10, r²SCAN, PBEsol and the LDA, with Bader's charges by critic2, 3 runs (10 atoms): 185 to 260 s each on 8 vCPUs (AMD EPYC, Intel Xeon).", "a crystal's one-shot HSE06 single point in VASP, after one in r²SCAN+rVV10, 3 runs (10 atoms): 152 to 222 s each on 8 vCPUs (AMD EPYC, Intel Xeon)."]}